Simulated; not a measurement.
{"title": "Further dissociation, on bare Co(0001): first WCl₅ dissociates at its bond to Cl; and in this step the fragment gives Cl to the face", "sort": "further dissociation", "process": "Steps of this sort occur in chemical vapour and atomic layer deposition. These molecules and this surface are one of many combinations that were calculated for comparison, and need not be a working process.", "equation": "WCl₄* → WCl₃* + Cl*", "notation": "A star marks what is bound to the surface.", "surface": "bare Co(0001), carrying the product of WCl₅ → WCl₄* + Cl*. Its W atom is bonded to four Co of the face's own", "molecules": ["WCl₅, tungsten pentachloride"], "series": [{"series": "on several surfaces: first WCl₅ dissociates at its bond to Cl; and in this step the fragment gives Cl to the face", "what_changes": "the surface", "here": "bare Co(0001)"}, {"series": "on bare Co(0001): first MCl₅ dissociates at its bond to Cl; and in this step the fragment gives Cl to the face", "what_changes": "the central atom M", "here": "W"}, {"series": "on bare Co(0001): WCl₅ loses one Cl after another, the first as it arrives from the gas", "what_changes": "the number of ligands already lost", "here": 1}], "method": {"slab": "The slab was cut from the bulk crystal, with 4 atomic layers. The lowest 2 are held at the bulk's places. The cell has r²SCAN+rVV10's own lattice constants. For this record DFT relaxed all but the 32 held atoms of the slab's 70 (Co₆₄WCl₅), in a periodic cell of 9.85 by 9.85 Å at 120° (0.84 nm²) that is 22.5 Å high.", "dft": "Plane-wave PAW DFT in our DFT code, with a cutoff of 510 eV (around which the plane waves fade out), a 3×3 mesh of k-points shifted from Γ by 0.5 and 0.5 of a step, Gaussian smearing of 0.2 eV and a dipole correction. Structures were converged on r²SCAN+rVV10's own forces, to 0.03 eV/Å unless a doubt says otherwise, by our optimiser, in which a learned potential only chooses the next point. Each energy is then a single point with a search for lower electronic states, magnetic ones included. That search keeps the metal's magnetic order.", "search": "Paths were searched with the potential PET-OMat (PET-OMat-S 1.0, learned from PBE with spin), with D3(BJ) added. From 12 choices of reacting atoms it relaxed 202 poses with the bonds half made, tried to climb from 23 of them to saddles, and drove the bonds from 20 other starts, and found 34 paths, repeats included. The choices were of these sorts: towards a Co atom bonded to one Cl, nine Co and one W; towards a Co atom bonded to nine Co; towards a Co atom bonded to one Cl and nine Co; towards a Co atom bonded to nine Co and one W. A second learned potential made 146 further searches for saddles. The path that is given began as the second potential's proposal. 7 of the lowest paths were then tried in DFT. The record gives one that runs downhill from the gas if there is one, and otherwise the lowest, preferring those without side reactions. Each saddle has a negative curvature in DFT, and was followed down on both sides. A lower path, or another reaction altogether, may exist.", "zero_point_terms": "They are harmonic, from the vibrations of 7 atoms at and around the reacting bonds, with all the others held. Each is for r²SCAN+rVV10's own states, and needn't suit a method whose value is between others.", "warnings": "The optimiser's points go through the program's interface for dynamics, which can warn of a trajectory's energy whenever the search jumps to an unrelated structure. A real change of electronic state at a given structure shows against its single point, and is then listed as a doubt."}, "known_errors": ["This sort of step hasn't been checked against measurements. Where 17 of our saddles' energies from the gas were set against experiments, mostly for small molecules on silicon and metals, r²SCAN+rVV10 was off by 0.38 eV on average (70% of their mean size), and too low in 16. On the same structures the error was 0.30 eV (55%) in rev-vdW-DF2, 0.28 eV (51%) in RPBE.", "In 97 random steps of this kind, searched with one potential, a second search with twice the tries found a path more than 0.1 eV lower, or one with no barrier, in 16, where barriers averaged 0.9 eV. Three slower ones hadn't ended, and neither search can find a mechanism that wasn't among its routes.", "On our structures, mostly of non-metals, VASP's single points repeated 133 of r²SCAN+rVV10's barriers to 0.008 eV on average (1% of their mean size), and 159 reaction energies to 0.012 eV (1%). A finer k-mesh moved such values by under 0.01 eV on average (under 1%), and by 0.17 eV at most.", "Energies are electronic ones, extrapolated to no smearing, with no zero-point, thermal or entropy terms and no spin–orbit coupling. They hold for this slab and coverage, and the slab's size wasn't varied for this case."], "reacting_bonds": {"site_and_mechanism": "towards a Co atom bonded to one Cl, nine Co and one W", "bonds_to_break": ["W65–Cl69"]}, "outcome": "Two saddles were found on the path.", "values": [{"quantity": "barrier", "definition": "The energy of saddle 1 less that of the surface before the step. It's the path's largest rise from a minimum to a later saddle.", "eV": null}, {"quantity": "reverse barrier", "definition": "The energy of saddle 1 less that of intermediate 1. It's the largest such rise on the way back from the path's end.", "eV": {"r²SCAN+rVV10": 0.42, "rev-vdW-DF2": 0.39, "RPBE": 0.34}, "agreement": "The slab's 2 methods with dispersion span 0.03 eV, or 7% of r²SCAN+rVV10's value.", "zero_point_term_to_add_eV": {"r²SCAN+rVV10": -0.01}}, {"quantity": "reaction energy", "definition": "The energy of the path's end less that of the surface before the step. It's negative where the step releases energy. The product is the minimum in which this path ends, and may not be the lowest.", "eV": {"r²SCAN+rVV10": -0.1, "rev-vdW-DF2": -0.18, "RPBE": -0.14}, "zero_point_term_to_add_eV": {"r²SCAN+rVV10": 0.0}}, {"quantity": "reaction energy to the lowest product found", "definition": "The same equation's energy, to the lowest product of a separate search over sites and conformers, which a learned potential proposed and DFT relaxed. No path to that product was calculated. This case's series take this value. Its route or site, before it relaxed: towards a Co atom bonded to one Cl, nine Co and one W. In it W65 is bonded to Co56, Cl68, Cl66, Co57, Cl70, Co60 and Co53; Cl69 is bonded to Co50, Co54 and Co55.", "eV": {"r²SCAN+rVV10": -0.21, "rev-vdW-DF2": -0.21, "RPBE": -0.12}}], "rate_constants": {"about": "log₁₀ of rates in s⁻¹ over one saddle at one site, by harmonic transition-state theory. Each takes its method's energies, and r²SCAN+rVV10's quantum vibrations of the atoms that the zero-point terms cover, with those under 50 cm⁻¹ raised to that. The spread is that of the methods with dispersion. It isn't the whole error, since tunnelling, other paths, anharmonic motion and the other atoms' entropy are left out. None is given where a barrier is too low for the theory, or from a molecule that the method binds by under 3kT. They haven't been checked against measurements, and aren't rates of growth or etching.", "tables": [{"of": "Backwards from intermediate 1 over saddle 1.", "rates": [{"celsius": 100, "log10_per_second": {"r²SCAN+rVV10": 7.1, "rev-vdW-DF2": 8.4, "RPBE": 8.9}, "spread_in_decades": 1.3}, {"celsius": 200, "log10_per_second": {"r²SCAN+rVV10": 8.3, "rev-vdW-DF2": 9.3, "RPBE": 9.7}, "spread_in_decades": 1.0}, {"celsius": 300, "log10_per_second": {"r²SCAN+rVV10": 9.1, "rev-vdW-DF2": 9.9, "RPBE": 10.3}, "spread_in_decades": 0.8}, {"celsius": 400, "log10_per_second": {"r²SCAN+rVV10": 9.7, "rev-vdW-DF2": 10.4, "RPBE": 10.6}, "spread_in_decades": 0.7}]}]}, "states": {"about": "All of these are r²SCAN+rVV10's, unless a key names another method. An atom's number is its place in the cell, and a bonded neighbour is any atom within about 1.3 times the sum of the covalent radii, which at a saddle can be a mere contact. Energies count from the surface before the step, with any arriving gas far away. An imaginary wavenumber is from DFT's curvature along a direction that the optimiser's model gave, so its size is a lower limit. Atoms' moments are Hirshfeld's. A d band's centre is taken from 10 eV below the Fermi level to 5 eV above. The dipole is the whole cell's, and is positive where its positive end is on top.", "in_order": [{"state": "the surface before the step", "is": "a minimum", "energy_eV": 0.0, "lengths_Å": {"W65–Cl69": 2.41}, "bonded_neighbours_Å": {"W65": "Co56 2.25, Co55 2.73, Co60 2.89, Co51 3.01, Cl70 2.29, Cl68 2.39, Cl66 2.40, Cl69 2.41", "Cl69": "Co55 2.36, W65 2.41"}, "bader_charges_e": {"W65": 1.51, "Cl69": -0.55}, "moments_muB": {"cell": 113.86, "W65": -0.97, "Cl69": -0.02}, "work_function_eV": 5.19, "d_band_centres_from_the_fermi_level_eV": {"W65": -0.78}, "cell's_moment_by_method_muB": {"r²SCAN+rVV10": 113.9, "rev-vdW-DF2": 104.4, "RPBE": 105.5}, "dipole_e_Å": -0.01}, {"state": "the path's start", "is": "a minimum", "energy_eV": 0.0, "lengths_Å": {"W65–Cl69": 2.41}}, {"state": "saddle 1", "is": "a saddle", "energy_eV": 0.3, "lengths_Å": {"W65–Cl69": 3.56}, "imaginary_wavenumber_per_cm": 107, "bonded_neighbours_Å": {"W65": "Co56 2.20, Co55 2.64, Co60 2.71, Co51 2.96, Cl70 2.29, Cl66 2.32, Cl68 2.36", "Cl69": "Co54 2.28, Co59 2.33"}, "bader_charges_e": {"W65": 1.39, "Cl69": -0.55}, "moments_muB": {"cell": 113.7, "W65": -0.97, "Cl69": 0.06}, "work_function_eV": 5.15, "dipole_e_Å": 0.0, "other_bonds_since_the_reactants": "Co54–Cl69 and Co59–Cl69 formed"}, {"state": "intermediate 1", "is": "a minimum", "energy_eV": -0.12, "lengths_Å": {"W65–Cl69": 4.09}, "bonded_neighbours_Å": {"W65": "Co56 2.24, Co55 2.41, Co60 2.67, Co51 2.89, Cl70 2.30, Cl66 2.32, Cl68 2.45", "Cl69": "Co58 2.33, Co54 2.35, Co59 2.37"}, "bader_charges_e": {"W65": 1.31, "Cl69": -0.56}, "moments_muB": {"cell": 113.81, "W65": -0.9, "Cl69": 0.09}, "work_function_eV": 5.17, "dipole_e_Å": -0.01, "other_bonds_since_the_reactants": "Co50–Cl68, Co54–Cl69, Co58–Cl69 and Co59–Cl69 formed, and Co55–Cl69 parted"}, {"state": "saddle 2", "is": "a saddle", "energy_eV": 0.04, "lengths_Å": {"W65–Cl69": 4.54}, "imaginary_wavenumber_per_cm": 102, "bonded_neighbours_Å": {"W65": "Co56 2.25, Co55 2.40, Co60 2.68, Co51 2.87, Cl70 2.30, Cl66 2.32, Cl68 2.45", "Cl69": "Co54 2.30, Co58 2.30"}, "bader_charges_e": {"W65": 1.31, "Cl69": -0.55}, "moments_muB": {"cell": 113.89, "W65": -0.85, "Cl69": 0.08}, "work_function_eV": 5.22, "dipole_e_Å": -0.03, "other_bonds_since_the_reactants": "Co50–Cl68, Co54–Cl69 and Co58–Cl69 formed, and Co55–Cl69 parted"}, {"state": "the path's end", "is": "a minimum", "energy_eV": -0.1, "lengths_Å": {"W65–Cl69": 4.9}, "bonded_neighbours_Å": {"W65": "Co56 2.26, Co55 2.39, Co60 2.68, Co51 2.87, Cl70 2.30, Cl66 2.32, Cl68 2.46", "Cl69": "Co54 2.33, Co53 2.34, Co58 2.34"}, "bader_charges_e": {"W65": 1.3, "Cl69": -0.55}, "moments_muB": {"cell": 114.05, "W65": -0.79, "Cl69": 0.09}, "work_function_eV": 5.18, "dipole_e_Å": -0.01, "other_bonds_since_the_reactants": "Co50–Cl68, Co53–Cl69, Co54–Cl69 and Co58–Cl69 formed, and Co55–Cl69 parted"}]}, "structures": {"about": "Positions in Å of the reacting groups and the atoms that hold them, with the vacuum along +z. The slab is periodic in its plane, so two bonded atoms may be printed a cell apart. The minima and saddles are r²SCAN+rVV10's.", "the path's start": "Co53 3.72 0.72 11.98; Co54 2.48 2.83 11.96; Co55 1.27 4.94 12.04; Co58 4.92 2.84 11.96; Co59 3.70 4.97 11.96; W65 0.42 6.57 14.07; Cl69 1.71 4.56 14.32", "saddle 1": "Co53 3.70 0.72 11.95; Co54 2.44 2.82 12.01; Co55 1.28 4.95 12.04; Co58 4.94 2.83 11.98; Co59 3.72 4.98 12.03; W65 0.48 6.58 13.95; Cl69 2.87 3.95 13.95", "saddle 2": "Co53 3.72 0.73 11.99; Co54 2.46 2.83 12.02; Co55 1.26 4.94 11.92; Co58 4.95 2.84 12.04; Co59 3.70 4.98 11.98; W65 0.64 6.16 13.89; Cl69 3.69 2.81 13.96", "the path's end": "Co53 3.73 0.72 12.04; Co54 2.48 2.85 12.04; Co55 1.28 4.93 11.92; Co58 4.93 2.86 12.05; Co59 3.70 5.01 11.94; W65 0.64 6.15 13.88; Cl69 3.69 2.15 13.90"}, "run_times": ["search for the lowest product with the learned potential PET-OMat and D3(BJ), 2 runs (70 atoms): 159 to 181 s each on 16 vCPUs (AMD EPYC, Intel Xeon).", "first guesses at the step's saddles with the learned potential PET-OMat and D3(BJ), 2 runs (70 atoms): 117 to 140 s each on 16 vCPUs (AMD EPYC, Intel Xeon).", "relaxations with a learned potential, and not DFT, 2 runs (70 atoms): 7 to 54 s each on one shared H100.", "checks of the proposed structures with the learned potential PET-OMat and D3(BJ), 3 runs (70 atoms): 14 to 60 s each on 8 vCPUs (AMD EPYC).", "r²SCAN+rVV10 relaxation in our DFT code, with the learned potential PET-OMat choosing the steps, 10 runs (64 to 70 atoms): 452 to 2,258 s each on 16 vCPUs (AMD EPYC, Intel Xeon).", "r²SCAN+rVV10 single point in our DFT code, with a search for lower electronic states, 15 runs (64 to 70 atoms): 387 to 1,170 s each on 16 vCPUs (AMD EPYC, Intel Xeon, Intel Xeon 6975P-C, Intel Xeon Platinum 8488C).", "r²SCAN+rVV10 relaxation of a molecule in our DFT code, with the learned potential PET-MAD choosing the steps (6 atoms): 114 s on 8 vCPUs (AMD EPYC).", "r²SCAN+rVV10 single point of a molecule in our DFT code, with a search for lower electronic states (6 atoms): 55 s on 8 vCPUs (AMD EPYC).", "search for the step's paths with the learned potential PET-OMat and D3(BJ) (70 atoms): 440 s on 16 vCPUs (Intel Xeon).", "searches for saddles and their ends with a learned potential, and not DFT, 3 runs (70 atoms): 11 to 80 s each on one shared H100.", "turning groups about their bonds, with no energies: 2 s on 4 vCPUs (AMD EPYC).", "r²SCAN+rVV10 search for saddles and their ends in our DFT code, with the learned potential PET-OMat choosing the steps (70 atoms): 42,063 s on 16 vCPUs (Intel Xeon).", "rev-vdW-DF2 single point in our DFT code, with a search for lower electronic states, 2 runs (70 atoms): 185 to 245 s each on 16 vCPUs (AMD EPYC 9755, Intel Xeon).", "RPBE single point in our DFT code, with a search for lower electronic states, 2 runs (70 atoms): 158 to 222 s each on 16 vCPUs (AMD EPYC, Intel Xeon).", "rev-vdW-DF2 single points on 4 structures in our DFT code, with a search for lower electronic states (70 atoms): 635 s on 16 vCPUs (AMD EPYC).", "RPBE single points on 4 structures in our DFT code, with a search for lower electronic states (70 atoms): 841 s on 16 vCPUs (Intel Xeon).", "r²SCAN+rVV10 force constants by finite differences in our DFT code, 5 runs (70 atoms): 1,565 to 3,985 s each on 16 vCPUs (AMD EPYC, Intel Xeon, Intel Xeon Platinum 8488C)."]}